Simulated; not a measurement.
{"material": "amorphous SiO₂/largely crystalline HfO₂ with an oxide layer of 50% Mg and 50% V, at 3.6×10¹⁴ cations/cm²", "family": "thinner and thicker dipole layers between amorphous silica and largely crystalline hafnia", "design": {"dopant": "V", "codopant": "Mg", "share": 50, "cations": 4}, "added_cations_1e14_per_cm2": {"Mg": 1.81, "V": 1.81}, "method": "Learned potentials made this structure. NEP89 quenched the two films, and PET-MAD relaxed them, and then, with every mass set to 25 u, melted the middle of the stack at 5000 K, held it at 3200 K for 4.5 ps, cooled it to 1400 K in 9 ps and then to 100 K, and relaxed it. r²SCAN at 500 eV (PAW, Γ point, dipole correction) then relaxed it for up to 12 steps, towards 0.12 eV/Å. Atoms tagged 0 stayed where the potentials put them, and those tagged 2 moved as one body. The undoped stacks' and crystalline oxides' values were calculated beforehand in the DFT code, with the same PAW files. A threshold shift is the vacuum step of a blank, which is the same stack with a layer of HfO₂, less this stack's. The blank's layer has as many cations as this one. What HSE06 adds to the blank is taken from a blank with eight. No cell was tested for whether bonds still join the silica to the hafnia.", "check_against_measurements": "At this dose the method failed its check. With La, Al and Y, mean shifts from the blank were 0.165 V off, where predicting no shift gives 0.166, though the three came out in the measured order. From the stack with no layer, which wasn't the check's zero, they were 0.05 V off. The measured values were interpolated or scaled from other doses, and the other elements and quantities are unchecked at this one. Measured with Mg alone, in other stacks: −0.2 V (Ritzenthaler et al., ICICDT 2015) and −0.5 V (Sato et al., VLSI Symposium 2008), both at unknown doses. No measured shift was compared for V.", "limits": "There is no silicon channel, gate metal or fixed charge, and the layer was put at the interface by hand. The potentials have no explicit long-range electrostatics. PET-MAD's energies favour large dipoles more than r²SCAN's do, so it probably exaggerates differences between layers. The slab's free faces can set its gap. The melt's height is fixed by an assumed volume for each oxide, which the added thickness mostly repeats.", "note": "This is one small glass. Its step scatters from glass to glass by 0.6 to 1.2 V, depending on the layer, so only the mean of many is a prediction. A state's shares are as the DFT code divides it among the atoms, and another division would give other shares.", "zero_of_the_shifts": "The blank only adds HfO₂ to HfO₂, which should shift nothing, yet its vacuum step lies 0.21 ± 0.05 V from that of the stack with no layer, for an unknown cause. So the zero of these shifts is unsure by about that much, and those from the blank were mostly more negative than the measured ones. This layer's mean shift is negative from the blank and positive from the stack with no layer, so the calculation doesn't show which way it moves a threshold.", "threshold_shift_of_all_cells_V": {"mean": -0.188, "standard_error": 0.069, "cells": 125, "mean_from_the_stack_with_no_layer": 0.022}, "left_out_of_the_mean_because": "the gap was under 0.2 eV", "r2SCAN": {"vacuum_step_hafnia_less_silica_eV": -3.016, "slab_gap_eV": 0.016, "highest_filled_state_shares": {"O": 0.96, "Si": 0.04, "Hf": 0.0, "V": 0.0, "Mg": 0.0}, "lowest_empty_state_shares": {"O": 0.2, "Si": 0.0, "Hf": 0.03, "V": 0.77, "Mg": 0.0}, "threshold_shift_V": 1.173, "largest_force_left_eV_per_angstrom": 0.279, "dopants": {"Mg": {"effective_coordination_number": 3.96, "oxygen_bond_angstrom": 2.069, "share_of_its_oxygens_on_Si": 0.89, "share_of_its_oxygens_on_Hf": 0.56}, "V": {"effective_coordination_number": 4.01, "oxygen_bond_angstrom": 1.764, "share_of_its_oxygens_on_Si": 0.0, "share_of_its_oxygens_on_Hf": 1.0}}, "Si_O_Si_bridges": 41, "oxygens_on_one_Si": 15, "O_O_bonds": 0}, "structure_from_the_learned_potentials": {"cell_angstrom": [10.5, 10.5, 28.0], "elements": "O Si O Si O O O Si Si Si Si O O O O O O O Si O O O O O O O O Si Si O O O Si Si Si Si O O O O O Si O Si Si O O Si O O O Si Si Si O O Si O O O O O O O O O O Si Si O O Si O O O Hf Hf O O O O Hf Hf O O Hf O O O Hf Hf O Hf O O O O O O Hf Hf Hf O Hf Hf O O O O O O O O O Hf Hf Hf O O O O Hf Hf O O O Hf O O Hf O Hf Hf O Hf O O O O Hf O O O O O V O O Mg O O O O Mg V", "tags": "00011100100010000111001100100010110000110000111000011111110011111011111012211122112222122111112111222211121111111112222122222211112121212212222211111111111", "positions_angstrom": [[5.39, 8.342, 6.017], [2.246, 3.444, 6.101], [2.34, 6.485, 8.085], [2.665, 8.036, 11.832], [9.824, 5.205, 11.704], [6.681, 8.819, 12.793], [1.194, 2.421, 5.383], [0.856, 8.887, 6.599], [6.744, 1.636, 11.299], [4.861, 2.137, 6.715], [2.404, 6.354, 6.456], [0.125, 1.775, 7.708], [9.915, 9.915, 10.663], [1.341, 10.381, 6.162], [5.27, 7.155, 8.332], [6.27, 3.005, 6.727], [5.158, 4.375, 8.576], [3.777, 3.072, 10.66], [0.704, 8.451, 13.831], [0.374, 3.573, 16.46], [3.773, 2.955, 5.808], [7.704, 4.504, 8.611], [8.084, 5.801, 13.493], [1.486, 9.049, 12.494], [3.962, 6.274, 6.087], [1.108, 8.76, 8.197], [2.506, 8.167, 10.23], [6.443, 4.4, 7.58], [5.823, 9.786, 6.631], [7.312, 9.922, 6.042], [5.816, 0.544, 12.07], [1.628, 7.661, 5.861], [0.919, 4.843, 15.651], [6.475, 2.894, 13.98], [0.986, 2.712, 8.688], [5.941, 8.342, 9.188], [6.418, 5.698, 6.588], [5.719, 9.681, 8.259], [4.007, 8.748, 12.37], [10.042, 7.365, 13.41], [4.353, 1.982, 8.266], [0.433, 1.247, 6.205], [5.031, 0.62, 6.157], [8.786, 10.09, 6.594], [9.652, 5.734, 13.206], [5.462, 7.751, 10.656], [2.413, 6.622, 12.488], [1.553, 7.498, 9.098], [9.752, 8.802, 6.331], [9.444, 0.815, 5.743], [1.853, 4.984, 5.766], [2.286, 2.684, 11.146], [0.42, 4.964, 10.542], [5.406, 7.921, 12.267], [1.71, 8.03, 14.988], [2.006, 1.609, 12.305], [6.18, 10.353, 13.513], [6.134, 2.455, 10.093], [0.121, 3.906, 9.336], [8.699, 10.322, 8.21], [7.509, 8.714, 9.725], [7.072, 2.722, 12.484], [7.756, 2.782, 15.009], [0.587, 6.465, 9.909], [1.557, 1.846, 9.921], [2.088, 3.343, 7.7], [1.621, 4.159, 11.34], [8.518, 10.016, 9.787], [4.811, 3.025, 9.41], [7.93, 0.8, 10.617], [7.686, 0.025, 14.242], [5.295, 6.881, 6.731], [2.462, 5.149, 15.355], [7.698, 0.577, 22.613], [7.37, 9.327, 20.799], [7.075, 8.034, 17.3], [7.522, 3.407, 17.133], [0.676, 7.554, 18.93], [10.139, 0.582, 22.562], [4.842, 9.333, 20.603], [0.255, 9.16, 16.849], [0.372, 0.407, 12.148], [1.008, 4.077, 21.088], [2.447, 4.076, 22.615], [4.888, 7.581, 22.561], [8.844, 5.827, 22.188], [7.987, 9.714, 17.807], [7.698, 4.077, 22.617], [2.121, 2.327, 20.8], [10.468, 2.543, 18.188], [4.716, 5.784, 18.384], [5.642, 4.217, 14.343], [4.897, 0.551, 16.02], [7.512, 7.774, 15.402], [2.448, 0.576, 22.614], [5.662, 2.334, 17.034], [5.16, 9.725, 14.595], [8.819, 1.883, 17.077], [7.37, 2.328, 20.801], [3.593, 5.826, 22.189], [3.594, 9.325, 22.188], [6.258, 4.078, 21.089], [0.044, 4.942, 14.276], [6.675, 5.942, 14.852], [9.745, 9.248, 18.524], [2.12, 9.327, 20.8], [0.839, 4.217, 19.039], [3.33, 7.208, 18.183], [5.613, 1.555, 14.358], [0.434, 6.088, 16.723], [5.417, 9.36, 17.11], [6.095, 3.965, 18.885], [8.636, 7.273, 18.367], [0.272, 0.527, 18.867], [4.239, 9.125, 18.637], [1.007, 0.577, 21.089], [8.844, 2.327, 22.19], [10.139, 4.082, 22.558], [10.093, 2.334, 20.604], [8.858, 3.999, 18.551], [7.699, 7.577, 22.614], [1.008, 7.577, 21.086], [8.843, 9.327, 22.189], [2.448, 7.575, 22.612], [10.092, 9.336, 20.602], [10.092, 5.836, 20.603], [1.647, 7.741, 16.996], [5.808, 7.565, 18.997], [0.404, 1.006, 15.91], [9.94, 5.705, 18.509], [2.12, 5.826, 20.8], [9.144, 1.259, 14.918], [6.258, 7.577, 21.088], [5.581, 6.282, 16.72], [6.257, 0.576, 21.088], [3.672, 3.866, 18.342], [7.371, 5.826, 20.802], [10.139, 7.582, 22.559], [7.842, 5.098, 16.277], [3.593, 2.326, 22.19], [4.843, 2.333, 20.606], [4.888, 4.081, 22.561], [4.889, 0.578, 22.56], [4.842, 5.836, 20.604], [9.818, 1.701, 13.143], [4.744, 2.607, 18.599], [2.013, 1.861, 17.773], [2.989, 0.629, 15.714], [3.481, 5.711, 13.785], [10.202, 9.766, 13.929], [2.548, 9.533, 17.702], [4.505, 0.785, 18.634], [5.279, 6.653, 13.307], [8.371, 8.604, 13.858], [1.696, 0.511, 16.872]]}, "structure_after_r2SCAN": {"cell_angstrom": [10.5, 10.5, 28.0], "elements": "O Si O Si O O O Si Si Si Si O O O O O O O Si O O O O O O O O Si Si O O O Si Si Si Si O O O O O Si O Si Si O O Si O O O Si Si Si O O Si O O O O O O O O O O Si Si O O Si O O O Hf Hf O O O O Hf Hf O O Hf O O O Hf Hf O Hf O O O O O O Hf Hf Hf O Hf Hf O O O O O O O O O Hf Hf Hf O O O O Hf Hf O O O Hf O O Hf O Hf Hf O Hf O O O O Hf O O O O O V O O Mg O O O O Mg V", "tags": "00011100100010000111001100100010110000110000111000011111110011111011111012211122112222122111112111222211121111111112222122222211112121212212222211111111111", "positions_angstrom": [[5.39, 8.342, 6.017], [2.246, 3.444, 6.101], [2.34, 6.485, 8.085], [2.628, 8.044, 11.819], [9.593, 5.182, 11.478], [6.62, 9.011, 12.813], [1.194, 2.421, 5.383], [0.856, 8.887, 6.599], [6.64, 1.634, 11.231], [4.861, 2.137, 6.715], [2.404, 6.354, 6.456], [0.125, 1.775, 7.708], [9.894, 9.963, 10.582], [1.341, 10.381, 6.162], [5.27, 7.155, 8.332], [6.27, 3.005, 6.727], [5.158, 4.375, 8.576], [3.729, 3.09, 10.659], [0.405, 8.392, 13.497], [-0.43, 3.326, 15.955], [3.773, 2.955, 5.808], [7.704, 4.504, 8.611], [7.808, 5.636, 13.363], [1.363, 9.021, 12.32], [3.962, 6.274, 6.087], [1.108, 8.76, 8.197], [2.559, 8.109, 10.208], [6.443, 4.4, 7.58], [5.823, 9.786, 6.631], [7.312, 9.922, 6.042], [5.63, 0.613, 11.984], [1.628, 7.661, 5.861], [0.395, 4.668, 15.434], [5.946, 3.031, 13.769], [0.986, 2.712, 8.688], [5.941, 8.342, 9.188], [6.418, 5.698, 6.588], [5.719, 9.681, 8.259], [3.911, 8.85, 12.368], [9.714, 7.323, 13.163], [4.353, 1.982, 8.266], [0.433, 1.247, 6.205], [5.031, 0.62, 6.157], [8.786, 10.09, 6.594], [9.346, 5.719, 12.957], [5.417, 7.891, 10.666], [2.347, 6.661, 12.541], [1.553, 7.498, 9.098], [9.752, 8.802, 6.331], [9.444, 0.815, 5.743], [1.853, 4.984, 5.766], [2.233, 2.716, 11.176], [0.365, 4.98, 10.508], [5.354, 8.101, 12.265], [1.223, 7.993, 14.809], [1.931, 1.655, 12.346], [6.042, 10.539, 13.471], [6.127, 2.487, 10.015], [0.121, 3.906, 9.336], [8.699, 10.322, 8.21], [7.524, 8.656, 9.685], [6.85, 2.754, 12.437], [7.153, 3.298, 14.88], [0.575, 6.487, 9.921], [1.524, 1.865, 9.949], [2.088, 3.343, 7.7], [1.546, 4.195, 11.374], [8.478, 9.996, 9.767], [4.765, 3.041, 9.402], [7.825, 0.743, 10.629], [7.512, 0.402, 14.211], [5.295, 6.881, 6.731], [1.983, 4.898, 15.339], [6.673, 0.537, 22.252], [6.345, 9.287, 20.438], [6.152, 8.025, 17.018], [6.734, 3.512, 17.019], [-0.306, 7.541, 18.589], [9.114, 0.542, 22.201], [3.816, 9.293, 20.242], [-1.016, 8.722, 16.349], [0.252, 0.476, 12.08], [-0.018, 4.037, 20.727], [1.422, 4.036, 22.254], [3.863, 7.541, 22.2], [7.818, 5.787, 21.827], [6.973, 9.766, 17.474], [6.673, 4.037, 22.256], [1.095, 2.287, 20.439], [9.597, 2.453, 18.012], [3.798, 5.772, 17.952], [4.992, 4.326, 13.953], [4.42, 0.585, 15.89], [6.99, 7.71, 15.256], [1.423, 0.536, 22.253], [4.932, 2.427, 16.765], [5.073, 9.821, 14.547], [8.002, 1.956, 16.854], [6.345, 2.288, 20.44], [2.567, 5.786, 21.828], [2.568, 9.285, 21.827], [5.232, 4.038, 20.728], [-0.247, 4.864, 13.962], [6.375, 5.913, 14.622], [8.772, 9.244, 18.117], [1.095, 9.287, 20.439], [-0.105, 4.198, 18.661], [2.401, 7.21, 17.78], [5.236, 1.65, 14.228], [-0.236, 5.855, 16.46], [4.391, 9.165, 16.748], [5.175, 4.032, 18.58], [7.643, 7.383, 18.254], [-0.659, 0.481, 18.608], [3.244, 9.08, 18.27], [-0.019, 0.537, 20.728], [7.819, 2.287, 21.829], [9.114, 4.042, 22.197], [9.068, 2.294, 20.243], [7.968, 3.895, 18.507], [6.673, 7.537, 22.253], [-0.018, 7.537, 20.725], [7.818, 9.287, 21.828], [1.422, 7.535, 22.251], [9.066, 9.296, 20.242], [9.066, 5.796, 20.242], [0.649, 7.682, 16.683], [4.819, 7.515, 18.645], [-0.272, 0.762, 15.735], [8.87, 5.706, 18.078], [1.095, 5.786, 20.439], [8.804, 1.926, 14.734], [5.232, 7.537, 20.727], [4.892, 6.107, 16.362], [5.232, 0.536, 20.727], [2.773, 3.888, 17.991], [6.345, 5.786, 20.441], [9.114, 7.542, 22.198], [7.433, 5.322, 16.499], [2.568, 2.286, 21.829], [3.817, 2.293, 20.245], [3.863, 4.041, 22.2], [3.863, 0.538, 22.199], [3.816, 5.796, 20.244], [9.679, 1.844, 12.997], [3.844, 2.643, 18.256], [1.214, 1.901, 17.598], [2.534, 0.848, 15.423], [3.236, 5.498, 13.808], [9.983, 9.734, 13.593], [1.501, 9.595, 17.329], [3.777, 0.703, 18.17], [5.203, 6.791, 13.226], [8.204, 8.916, 14.183], [1.201, 0.67, 16.505]]}, "run_times": ["melt and quench of 2 cells with the learned potential PET-MAD, 64 runs (155 atoms): 1,816 to 5,618 s each on 4 vCPUs (AMD EPYC, Intel Xeon).", "r²SCAN relaxation, 128 runs (155 atoms): 90 to 798 s each on 16 vCPUs (AMD EPYC, Intel Xeon).", "HSE06 single point, 4 runs (155 atoms): 434 to 780 s each on 16 vCPUs (AMD EPYC)."]}